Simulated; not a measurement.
{"defect": "Mo in place of Al", "place": "0.6 Å into the amorphous Al₂O₃ from interface 2, amorphous InGaZnO₄ over amorphous Al₂O₃", "stack": "amorphous Al₂O₃ on amorphous InGaZnO₄", "series": ["an impurity on one Al site of amorphous Al₂O₃ (at atom Al181) in a stack of amorphous Al₂O₃ on amorphous InGaZnO₄, by its element"], "model": "The clean cell has 270 atoms and is 11.0 × 11.0 Å in the plane. It repeats 14 Å of amorphous InGaZnO₄ and 11 Å of amorphous Al₂O₃, with no vacuum. The periodic stack has 14 Å of amorphous InGaZnO₄ and 11 Å of amorphous Al₂O₃, with two abrupt interfaces and no hydrogen. Both glasses were melted and quenched together, with walls to keep their cations from mixing, on the learned potential NEP89, and then annealed on the learned potential PET-MAD, while a restraint kept the layers from polarising along the normal. This one was chosen from 8 that r²SCAN relaxed, by their energies, gaps, built-in fields and odd coordinations. r²SCAN aged it by keeping whichever of 630 local disturbances lowered it, and relaxed its atoms and its period at a fixed area. The disorder of so small a cell leaves a built-in field of about 0.4 V/nm in the amorphous InGaZnO₄, in r²SCAN. It is one model of many possible local structures.", "method": "Plane-wave PAW DFT in our DFT code, with waves that fade out about a cutoff of 510 eV and end at 561, the one k-point (¼, ¼, ¼) and 0.01 eV of Gaussian smearing. The meta-GGA r²SCAN and the screened hybrid HSE06 each relaxed all the atoms, at a fixed lattice. The learned potential PET-MAD, which knows no charge, relaxed 40 starts near this site and proposed 12 forms. Rough neutral single points, and then the relaxed states' orbitals, suggested which charges could be stable with the Fermi level between about -0.1 and 4.2 eV on HSE06's scale below. No charge past ±4 was tried, nor past ±2 in a cell that differs from the clean one only by an O atom or an added H. r²SCAN relaxed the likeliest forms, and some that were built by rule, with the charge +3, +2, +1, 0, −1, −2 or −3. In each charge that it held, it also relaxed any new form among the lowest two that another learned potential found from those forms and 32 or more distortions. That search had two rounds, whose starts and forms are counted together, repeats included. The second had more and other distortions, and handed up to twice as many forms to r²SCAN. In the end, in the model of the images, one Gaussian and its dipole were replaced, unless that gave a lower energy, by three Gaussian charges of either sign, at the defect's centre and 4 Å above and below it, which add up to its own and are fitted to the far atoms' potential. The forms were then ranked again. HSE06 relaxed the lowest of them and further starts, with the charge +3, +2, +1 or 0. Each charge's lowest state was then solved again, in every functional, with a free spin and a search for lower electronic states. A charge counts only if it stays at the defect. Its periodic images are removed by this study's own solution of Komsa and Pasquarello's model, with a Gaussian charge and a fitted dipole between layers of calculated permittivity, lined up at the far atoms. As a check, HSE06 relaxed each state again in a cell of twice the area, without that search. A layer's band edges are calculated apart, in the same functional on a k-mesh, and lined up by the potential at its inner atoms. They are the bulk material's, and lack a thin layer's confinement, though a monolayer's are those of the lone sheet. A crystal's have r²SCAN's shift from spin–orbit coupling, which nothing else has, and a glass's lie in the tails of its bands. No energy has vibrations or temperature.", "known_errors": "Against 10 measured levels of dangling bonds at Si and SiC under SiO₂, HSE06 was 0.58 eV off on average (28% of the gap). That failed our check, as it did no better between like cases than predicting no change. On Si its +1/0 levels were on average 0.31 eV too low (28%), and its 0/−1 levels 0.13 eV too high (12%). On SiC those of a C adatom over a second-layer C, which may not be the measured centre, were 2.01 eV too high (62%). Against 46 measured levels of main-group defects in bulk crystals, placed in the middle of such stacks' channels, HSE06 gave a value for 43, and was 0.13 eV off on average (7% of the gap). That missed our marks, but beat predicting no change between like cases. Against 24 measured levels of transition metals placed likewise, HSE06 was 0.18 eV off on average (13% of the gap). That passed our check. Against 9 measured levels in insulators, which are less surely assigned, HSE06 gave a value for 7, and was 0.54 eV off on average (8% of the insulator's calculated gap), mostly too low. That missed our marks, but beat predicting no change between like cases. Against 36 measured valence offsets at insulators, HSE06 was 0.73 eV off on average (36% of their size), mostly too low. That missed our marks, but beat predicting no change between like cases. HSE06's isotropic hyperfine couplings were a median of 22% from 9 measured ones. That missed our marks, but beat predicting no change between like cases. This stack's HSE06 barrier for holes from amorphous InGaZnO₄ into amorphous Al₂O₃, as a mean over its interfaces, is 1.21 eV (127%) under one laboratory's measurement, and has the opposite sign, so which side's band edge is the higher is probably wrong here. A 4×4 k-mesh moved r²SCAN's formation energies of seven defects by up to 0.03 eV (about 1%) in a stack on Si that is 12 Å wide, and a Si vacancy's by 0.18 eV (about 5%) in one of 11 Å. The search for forms had one round unless the method says two, and it can miss a lower one, above all in a glass. After one round, a harder search put some charge over 0.1 eV lower in r²SCAN in 18 of 70 random defects, by 0.55 eV on average (19% of those formation energies) and up to 1.3. After two, a third round did so in 8 of 50 others, by 0.47 eV on average (23% of those formation energies) and up to 1.0. A state with fewer than two unpaired electrons had our DFT code's light search for lower electronic states, and its standard one lowered none of 180 such states. In 139 defects, VASP's r²SCAN levels on the same structures differed by 0.02 eV on average (0.8% of the first layer's HSE06 gap).", "notes": ["In HSE06 these atoms have left their sites in the clean stack, by up to 1.8 Å: in charge +3 and +2, Zn46 and O236. The energies and levels of such a charge include that rearrangement.", "In a cell of twice the area, charge +1 relaxed to other bonds, which is part of its change there.", "The defect may have further levels in its own layer's wider gap, since a charge whose orbital lies in the bands of amorphous InGaZnO₄ can't be kept on it here.", "In HSE06 the valence band of amorphous Al₂O₃ reaches into the gap of amorphous InGaZnO₄, to 0.15 eV, so a level or a Fermi level under that lies in that band.", "At a level outside the gap of amorphous InGaZnO₄, one of the two charges would in time give its carrier to those bands. It stays at the defect here, since this thin cell's gap is wider or its own atoms hold it."], "conventions": "Edges, levels and orbitals count from each functional's own valence edge of amorphous InGaZnO₄, where that layer comes nearest to the defect. A formation energy has the Fermi level there, and exchanges atoms with bcc Mo and fcc Al. A solid element has its r²SCAN structure, a dense k-mesh, and no spin unless it's Cr, Mn, Fe, Co or Ni. A hybrid's energy for a metal is a doubtful zero, as the program often warned there of an unstable state, and its search lowered Co and Ni by 0.1 to 0.3 eV an atom. Atoms keep their numbers in the clean stack. The near atoms' places count from the defect's centre, with z across the layers. Each is at its periodic image nearest that, so a bond may cross the cell's edge. An IAO charge is an atom's charge in our DFT code's intrinsic atomic orbitals. A distortion includes any shift of whole layers against each other, which so small a cell can exaggerate.", "the_site_in_the_clean_stack_in_HSE06": {"atoms": [{"atom": "Al181", "bonds_angstrom": ["O 1.728", "O 1.745", "O 1.775", "O 1.779"], "bond_angles_degrees": [103.2, 106.9, 107.5, 108.1, 113.4, 117.9], "iao_charge": 1.31}]}, "band_edges_eV": {"HSE06": {"amorphous InGaZnO₄": {"valence": 0.0, "conduction": 2.62}, "amorphous Al₂O₃": {"valence": 0.15, "conduction": 5.59}}, "HISS": {"amorphous InGaZnO₄": {"valence": 0.0, "conduction": 3.55}, "amorphous Al₂O₃": {"valence": 0.08, "conduction": 6.59}}, "TASK": {"amorphous InGaZnO₄": {"valence": 0.0, "conduction": 2.47}, "amorphous Al₂O₃": {"valence": 0.05, "conduction": 6.17}}, "r²SCAN": {"amorphous InGaZnO₄": {"valence": 0.0, "conduction": 1.51}, "amorphous Al₂O₃": {"valence": 0.12, "conduction": 4.49}}}, "lowest held charges as the Fermi level rises through the gap of amorphous InGaZnO₄": {"HSE06": ["+3", "+2"], "HISS": ["+3", "+2", "+1"], "TASK": ["+3", "+2", "+1"], "r²SCAN": ["+3"]}, "charge_transition_levels": [{"charges": "+3/+2", "eV": {"HSE06": 2.27, "HISS": 2.49, "TASK": 1.79, "r²SCAN": 1.57}, "against amorphous InGaZnO₄": {"in the gap": ["HSE06", "HISS", "TASK"], "over the conduction edge": ["r²SCAN"]}, "in_HSE06": {"both_charges_can_be_the_lowest": true, "mass_weighted_distortion_angstrom_root_u": 7.6, "note": "The two charges differ in their bonds, so the distortion and any relaxation energy include that rebonding, which may have a barrier.", "from the edges of amorphous InGaZnO₄, eV": {"over_valence": 2.27, "under_conduction": 0.35}, "from the edges of amorphous Al₂O₃, eV": {"over_valence": 2.12, "under_conduction": 3.32}, "at the fixed atoms of charge +2": {"vertical_level_eV": 0.9, "relaxation_energy_eV": 1.37}, "eV in a cell of twice the area": 2.11}}, {"charges": "+2/+1", "eV": {"HSE06": 2.63, "HISS": 3.06, "TASK": 1.86, "r²SCAN": 1.94}, "against amorphous InGaZnO₄": {"over the conduction edge": ["HSE06", "r²SCAN"], "in the gap": ["HISS", "TASK"]}, "in_HSE06": {"both_charges_can_be_the_lowest": true, "mass_weighted_distortion_angstrom_root_u": 27.7, "note": "The two charges differ in their bonds, so the distortion and any relaxation energy include that rebonding, which may have a barrier.", "from the edges of amorphous InGaZnO₄, eV": {"over_valence": 2.63, "under_conduction": -0.01}, "from the edges of amorphous Al₂O₃, eV": {"over_valence": 2.48, "under_conduction": 2.95}, "at the fixed atoms of charge +1": {"vertical_level_eV": 1.18, "relaxation_energy_eV": 1.45}, "eV in a cell of twice the area": 2.59}}], "U = E(q+1) + E(q−1) − 2E(q), in eV, by q": {"+2": {"HSE06": 0.36, "HISS": 0.57, "TASK": 0.07, "r²SCAN": 0.38}}, "charge_states": [{"charge": "+3", "formation_energy_eV": {"HSE06": -2.87, "HISS": -4.14, "r²SCAN": -0.48}, "in_HSE06": {"net_spin_moment_mu_B": 0, "atoms": [{"atom": "Mo271", "bonds_angstrom": {"O208": 1.75, "O114": 1.761, "O135": 1.761, "O194": 2.003, "O236": 2.116, "O73": 2.287}, "iao_charge": 1.94}, {"atom": "Ga17", "bonds_angstrom": {"O64": 1.801, "O243": 1.84, "O95": 1.845, "O238": 1.928}, "bond_angles_degrees": [91.2, 94.5, 113.4, 113.8, 117.8, 121.1], "iao_charge": 1.07, "iao_charge_in_the_clean_stack": 1.06}, {"atom": "O131", "bonds_angstrom": {"Ga19": 1.938, "Zn45": 1.945, "Zn46": 2.072, "In22": 2.095}, "bond_angles_degrees": [93.5, 94.5, 100.7, 107.8, 113.3, 135.8], "iao_charge": -1.02, "iao_charge_in_the_clean_stack": -0.95}, {"atom": "In22", "bonds_angstrom": {"O231": 2.017, "O203": 2.084, "O131": 2.095, "O64": 2.16, "O77": 2.461}, "iao_charge": 1.24, "iao_charge_in_the_clean_stack": 1.23}, {"atom": "O65", "bonds_angstrom": {"Ga19": 1.796, "In35": 2.132, "Zn55": 2.14}, "bond_angles_degrees": [94.3, 96.2, 129.2], "iao_charge": -0.93, "iao_charge_in_the_clean_stack": -0.95}, {"atom": "In30", "bonds_angstrom": {"O78": 2.018, "O218": 2.066, "O206": 2.075, "O140": 2.079}, "bond_angles_degrees": [96.2, 96.5, 99.6, 111.9, 113.3, 136.9], "iao_charge": 1.19, "iao_charge_in_the_clean_stack": 1.18}, {"atom": "O242", "bonds_angstrom": {"Zn57": 1.925, "In37": 2.154, "In36": 2.179}, "bond_angles_degrees": [91.1, 99.7, 155.8], "iao_charge": -0.96, "iao_charge_in_the_clean_stack": -0.94}, {"atom": "Zn46", "bonds_angstrom": {"O92": 1.981, "O77": 1.99, "O128": 1.991, "O131": 2.072}, "bond_angles_degrees": [82.4, 83.2, 86.5, 108.4, 124.4, 148.8], "iao_charge": 1.54, "iao_charge_in_the_clean_stack": 1.54}], "new_bonds_angstrom": {"Zn46–O77": 1.99, "Zn46–O128": 1.99, "Zn46–O131": 2.07, "Zn55–O65": 2.14, "O73–Mo271": 2.29, "O82–Al176": 2.06, "O114–Mo271": 1.76, "O123–Al166": 1.81, "O135–Mo271": 1.76, "Al185–O236": 1.88, "Al187–O249": 1.93, "O194–Mo271": 2.0, "O208–Mo271": 1.75, "O236–Mo271": 2.12}, "broken_bonds_angstrom": {"Ga17–O131": 3.13, "In22–O65": 2.74, "In30–O242": 3.04, "Zn46–O65": 3.09, "Zn46–O114": 3.24, "Zn46–O136": 3.39, "Zn57–O100": 2.48, "O82–Al149": 2.6, "O123–Al142": 2.65, "Al150–O236": 3.54, "Al151–O236": 3.34, "Al166–O208": 3.26}, "largest_move_of_a_host_atom_angstrom": {"within 5 Å": 1.64, "beyond": 0.83}, "localised_orbitals": [{"eV": 3.28, "spin": "both", "filling": 0.0, "share_on_the_near_atoms": 0.93, "largest_shares": {"Mo271": 0.54, "O208": 0.12, "O135": 0.09}}, {"eV": 3.41, "spin": "both", "filling": 0.0, "share_on_the_near_atoms": 0.91, "largest_shares": {"Mo271": 0.54, "O114": 0.14, "O135": 0.11}}, {"eV": 3.64, "spin": "both", "filling": 0.0, "share_on_the_near_atoms": 0.82, "largest_shares": {"Mo271": 0.47, "O208": 0.13}}], "included_correction_for_periodic_images_eV": 0.9, "near_atoms_angstrom": {"Mo271": [-0.25, 0.06, -0.14], "O114": [1.06, 1.0, 0.56], "O135": [-0.7, -1.04, 1.16], "O194": [1.12, -1.09, -1.04], "O208": [-1.58, 1.19, -0.1], "O236": [-0.21, 1.03, -2.02], "O73": [-1.36, -1.56, -1.32], "Al160": [0.11, -2.5, -1.4], "Al185": [-1.07, 2.55, -1.35], "Al177": [2.83, -0.74, -1.38], "In28": [2.92, 0.78, 1.51], "Al158": [1.28, 1.68, -2.66], "O267": [2.71, 0.96, -1.96], "O89": [0.19, -3.54, 0.04], "Ga5": [-0.87, -3.07, 1.66], "In32": [-3.12, -0.71, 1.67], "Al166": [-3.05, -1.24, -1.7], "O77": [2.26, 2.4, 2.72], "O65": [-1.29, 3.0, 2.81], "Zn55": [-2.73, 3.13, 1.23], "Zn46": [1.46, 3.97, 1.8], "In35": [-2.4, 1.64, 4.02], "O92": [1.07, 4.92, 0.1], "O231": [-0.59, 1.16, 4.95], "In22": [0.72, 2.66, 4.63], "Ga19": [-1.12, 4.78, 2.98], "O131": [0.68, 4.5, 3.64], "O128": [2.64, -5.46, 2.1], "O203": [2.15, 1.87, 5.93], "Zn45": [2.2, -5.36, 4.08], "O243": [-0.31, -4.1, 6.03], "O238": [-1.97, 5.43, 4.5], "O64": [0.03, 3.76, 6.35], "Ga17": [-1.03, 5.21, 6.17], "In37": [3.13, 3.41, 6.9], "O95": [-2.56, 5.15, 7.2], "Zn57": [4.52, -5.08, 6.34], "O242": [2.89, -5.48, 7.28], "In36": [1.56, 5.43, 9.01], "O140": [-5.18, 5.48, 7.86], "O206": [2.92, -4.35, 10.13], "O218": [4.47, 3.99, 10.21], "In30": [4.8, -5.06, 9.61], "O78": [-4.7, -4.2, 10.65]}}, "change of HSE06's formation energy in a cell of twice the area, eV": 0.12, "higher_forms_without_the_electronic_search": {"r²SCAN": [{"eV_higher": 0.25, "net_spin_moment_mu_B": 0, "new_bonds_angstrom": {"In33–O242": 2.43, "Zn46–O77": 1.97, "Zn46–O128": 1.97, "Zn46–O131": 2.07, "O73–Mo271": 2.2, "O82–Al176": 2.02, "O86–Al185": 2.18, "O114–Mo271": 1.76, "O123–Al166": 1.77, "O135–Mo271": 1.74, "Al187–O249": 1.9, "O194–Mo271": 1.96, "O208–Mo271": 1.74}, "broken_bonds_angstrom": {"Ga5–O135": 2.42, "Ga17–O131": 3.17, "In30–O242": 3.23, "Zn46–O65": 3.07, "Zn46–O114": 3.35, "Zn46–O136": 3.37, "Zn50–O243": 2.56, "Zn57–O100": 2.46, "O82–Al149": 2.72, "O97–Al187": 2.57, "O123–Al142": 2.75, "O123–Al162": 2.34, "Al166–O208": 3.16}}, {"eV_higher": 0.48, "net_spin_moment_mu_B": 0, "new_bonds_angstrom": {"Ga9–O252": 1.97, "Ga15–O128": 2.09, "Zn46–O77": 2.19, "Zn49–O88": 2.12, "Zn51–O232": 2.26, "O73–Mo271": 1.83, "O82–Al176": 1.86, "O97–Al160": 1.79, "O114–Mo271": 1.96, "O123–Al166": 1.73, "O123–Al191": 1.94, "O135–Mo271": 1.74, "Al162–O223": 1.84, "Al165–O269": 1.9, "Al187–O249": 1.83, "O194–Mo271": 2.0, "O208–Mo271": 1.78}, "broken_bonds_angstrom": {"Ga9–O89": 3.08, "In32–O135": 2.64, "Zn46–O92": 2.49, "O73–Al160": 2.7, "O82–Al149": 2.6, "O97–Al187": 3.12, "O123–Al142": 3.69, "O123–Al162": 3.56, "Al150–O236": 2.59, "Al159–O249": 2.47, "Al162–O269": 2.83, "Al165–O222": 2.79, "Al166–O208": 3.07, "Al176–O223": 2.93}}, {"eV_higher": 0.74, "net_spin_moment_mu_B": 0, "new_bonds_angstrom": {"Zn46–O77": 1.98, "Zn46–O128": 1.99, "Zn46–O131": 2.08, "O73–Mo271": 2.23, "O82–Al176": 2.07, "O86–Al185": 2.17, "O114–Mo271": 1.78, "O123–Al166": 1.79, "O135–Mo271": 1.78, "Al160–O217": 1.91, "Al160–O236": 1.86, "O194–Mo271": 1.98, "O208–Mo271": 1.77, "O236–Mo271": 2.26}, "broken_bonds_angstrom": {"Ga17–O131": 3.16, "In30–O242": 3.0, "Zn46–O65": 3.09, "Zn46–O114": 3.49, "Zn46–O136": 3.4, "O82–Al149": 2.62, "O89–Al160": 3.53, "O123–Al142": 2.8, "Al150–O236": 3.33, "Al151–O236": 2.86, "Al161–O217": 2.32, "Al166–O208": 3.36}}, {"eV_higher": 0.83, "net_spin_moment_mu_B": 0, "new_bonds_angstrom": {"Zn46–O77": 2.16, "O73–Mo271": 2.33, "O82–Al176": 2.07, "O86–Al185": 2.04, "O114–Mo271": 1.87, "O123–Al166": 1.8, "O135–Mo271": 1.82, "Al187–O249": 2.12, "O194–Mo271": 2.06, "O208–Mo271": 1.75, "O236–Mo271": 1.94}, "broken_bonds_angstrom": {"O82–Al149": 2.58, "O123–Al142": 2.73, "Al150–O236": 3.47, "Al151–O236": 3.0, "Al166–O208": 3.42}}, {"eV_higher": 0.96, "net_spin_moment_mu_B": 0, "new_bonds_angstrom": {"In39–O117": 2.35, "Zn46–O77": 1.98, "Zn46–O128": 1.97, "Zn46–O131": 2.09, "O73–Mo271": 2.17, "O86–Al185": 2.08, "O114–Mo271": 1.75, "O135–Mo271": 1.71, "Al162–O239": 2.09, "Al187–O249": 1.91, "O194–Mo271": 1.9, "O208–Mo271": 1.85}, "broken_bonds_angstrom": {"Ga5–O135": 2.67, "Ga17–O131": 3.13, "In32–O135": 2.5, "In39–O72": 3.04, "Zn46–O65": 3.01, "Zn46–O114": 3.06, "Zn46–O136": 3.44, "Zn50–O243": 2.57, "O97–Al187": 2.66, "Al150–O236": 2.56}}, {"eV_higher": 1.0, "net_spin_moment_mu_B": 0, "new_bonds_angstrom": {"In39–O117": 2.24, "Zn46–O77": 2.0, "Zn46–O128": 1.98, "Zn46–O131": 2.09, "Zn55–O65": 2.12, "O73–Mo271": 2.18, "O86–Al185": 2.12, "O114–Mo271": 1.75, "O135–Mo271": 1.71, "Al162–O239": 2.1, "Al187–O249": 1.91, "O194–Mo271": 1.9, "O208–Mo271": 1.84}, "broken_bonds_angstrom": {"Ga5–O135": 2.61, "Ga17–O131": 3.11, "In22–O65": 3.16, "In25–O117": 2.51, "In32–O135": 2.53, "In37–O100": 2.6, "In39–O72": 3.14, "Zn46–O65": 3.09, "Zn46–O114": 3.0, "Zn46–O136": 3.46, "O97–Al187": 2.64, "Al150–O236": 2.48}}]}}, {"charge": "+2", "formation_energy_eV": {"HSE06": -0.6, "HISS": -1.64, "r²SCAN": 1.09}, "in_HSE06": {"net_spin_moment_mu_B": 1, "atoms": [{"atom": "Mo271", "bonds_angstrom": {"O114": 1.751, "O135": 1.863, "O208": 1.863, "O194": 2.013, "O236": 2.07, "O73": 2.456}, "iao_charge": 1.8}, {"atom": "Ga17", "bonds_angstrom": {"O64": 1.799, "O243": 1.837, "O95": 1.84, "O238": 1.93}, "bond_angles_degrees": [91.0, 94.7, 112.4, 112.6, 118.0, 123.0], "iao_charge": 1.06, "iao_charge_in_the_clean_stack": 1.06}, {"atom": "O131", "bonds_angstrom": {"Zn45": 1.902, "Ga19": 1.907, "Zn46": 2.117, "In22": 2.133}, "bond_angles_degrees": [92.9, 94.1, 98.5, 101.1, 118.9, 137.8], "iao_charge": -1.03, "iao_charge_in_the_clean_stack": -0.95}, {"atom": "Zn46", "bonds_angstrom": {"O92": 1.971, "O128": 1.982, "O77": 1.983, "O131": 2.117}, "bond_angles_degrees": [81.1, 84.0, 84.9, 109.4, 124.0, 150.3], "iao_charge": 1.54, "iao_charge_in_the_clean_stack": 1.54}, {"atom": "O65", "bonds_angstrom": {"Ga19": 1.815, "In35": 2.123, "In22": 2.323}, "bond_angles_degrees": [93.3, 97.2, 131.9], "iao_charge": -0.87, "iao_charge_in_the_clean_stack": -0.95}, {"atom": "O114", "bonds_angstrom": {"Mo271": 1.751, "In28": 2.068}, "bond_angles_degrees": [140.5], "iao_charge": -0.63, "iao_charge_in_the_clean_stack": -0.98}, {"atom": "O136", "bonds_angstrom": {"Al185": 1.756, "Al143": 1.82, "Zn55": 1.991}, "bond_angles_degrees": [103.4, 119.3, 133.6], "iao_charge": -1.0, "iao_charge_in_the_clean_stack": -1.06}, {"atom": "O82", "bonds_angstrom": {"Al172": 1.878, "Al153": 1.983, "Al171": 2.011, "Al176": 2.11}, "bond_angles_degrees": [87.6, 90.1, 91.7, 93.9, 94.7, 176.0], "iao_charge": -0.86, "iao_charge_in_the_clean_stack": -0.87}], "new_bonds_angstrom": {"In32–O208": 2.45, "Zn46–O77": 1.98, "Zn46–O128": 1.98, "Zn46–O131": 2.12, "O73–Mo271": 2.46, "O82–Al176": 2.11, "O114–Mo271": 1.75, "O123–Al166": 1.82, "O135–Mo271": 1.86, "Al185–O236": 1.82, "Al187–O249": 1.83, "O194–Mo271": 2.01, "O208–Mo271": 1.86, "O236–Mo271": 2.07}, "broken_bonds_angstrom": {"Ga17–O131": 3.11, "Zn46–O65": 3.09, "Zn46–O114": 3.2, "Zn46–O136": 3.45, "O82–Al149": 2.53, "O123–Al142": 2.72, "Al150–O236": 3.61, "Al151–O236": 3.54, "Al166–O208": 3.14, "Al185–O249": 2.97}, "largest_move_of_a_host_atom_angstrom": {"within 5 Å": 1.82, "beyond": 0.77}, "hirshfeld_spins": {"Mo271": 0.76}, "hyperfine_couplings_MHz": [{"atom": "In32", "isotope": "In-115", "isotropic": 260.2, "principal_values": [253.2, 253.7, 273.7]}, {"atom": "Mo271", "isotope": "Mo-95", "isotropic": 100.9, "principal_values": [60.1, 73.6, 169.0]}, {"atom": "O135", "isotope": "O-17", "isotropic": 0.1, "principal_values": [-22.7, 9.5, 13.4]}, {"atom": "O194", "isotope": "O-17", "isotropic": -0.7, "principal_values": [-15.9, 6.6, 7.2]}], "localised_orbitals": [{"eV": 1.42, "spin": "up", "filling": 1.0, "share_on_the_near_atoms": 0.94, "largest_shares": {"Mo271": 0.56, "O135": 0.12}}, {"eV": 4.16, "spin": "up", "filling": 0.0, "share_on_the_near_atoms": 0.66, "largest_shares": {"Mo271": 0.38, "O114": 0.08, "O208": 0.07}}, {"eV": 4.25, "spin": "up", "filling": 0.0, "share_on_the_near_atoms": 0.46, "largest_shares": {"Mo271": 0.28, "O114": 0.07, "O208": 0.04}}, {"eV": 4.28, "spin": "up", "filling": 0.0, "share_on_the_near_atoms": 0.67, "largest_shares": {"Mo271": 0.39, "O114": 0.11, "O135": 0.07}}], "included_correction_for_periodic_images_eV": 0.35, "near_atoms_angstrom": {"Mo271": [-0.15, 0.1, -0.13], "O114": [1.07, 1.03, 0.69], "O135": [-0.76, -1.08, 1.18], "O194": [1.17, -1.13, -1.03], "O208": [-1.78, 0.99, 0.02], "O236": [-0.24, 1.19, -1.89], "O73": [-1.38, -1.61, -1.39], "Al160": [0.11, -2.49, -1.38], "Al185": [-1.44, 2.33, -1.13], "Al177": [2.85, -0.72, -1.36], "In32": [-2.92, -0.56, 1.54], "Al158": [1.27, 1.73, -2.63], "In28": [2.95, 0.82, 1.54], "O267": [2.69, 0.97, -1.93], "Ga5": [-0.86, -2.99, 1.63], "O89": [0.23, -3.54, 0.05], "Al166": [-3.05, -1.27, -1.73], "O136": [-1.4, 3.68, 0.0], "O77": [2.28, 2.45, 2.77], "O65": [-1.08, 2.99, 3.08], "Zn55": [-2.86, 3.25, 1.28], "Zn46": [1.53, 4.0, 1.78], "O92": [1.09, 4.9, 0.09], "In35": [-2.38, 1.67, 4.12], "In22": [0.66, 2.67, 4.58], "Al143": [-0.78, 5.38, -0.11], "Ga19": [-1.0, 4.8, 3.01], "O131": [0.78, 4.6, 3.67], "O128": [2.68, -5.41, 2.08], "Zn45": [2.27, -5.29, 4.07], "O243": [-0.31, -4.03, 6.02], "O238": [-1.92, 5.47, 4.48], "O64": [0.07, 3.81, 6.35], "Ga17": [-0.97, 5.26, 6.15], "O95": [-2.5, 5.18, 7.18], "Al176": [-5.37, -3.86, -6.64], "Al171": [3.35, -4.58, -8.38], "Al153": [-3.98, -3.14, -9.0], "O82": [5.22, -3.92, -8.71], "Al172": [-5.08, 5.36, -8.96]}}, "change of HSE06's formation energy in a cell of twice the area, eV": -0.03, "higher_forms_without_the_electronic_search": {"r²SCAN": [{"eV_higher": 0.2, "net_spin_moment_mu_B": 1, "new_bonds_angstrom": {"O73–Mo271": 2.21, "O82–Al176": 2.06, "O86–Al185": 2.09, "O114–Mo271": 1.95, "O123–Al166": 1.8, "O135–Mo271": 1.78, "Al187–O249": 2.05, "O194–Mo271": 1.96, "O208–Mo271": 1.77}, "broken_bonds_angstrom": {"O82–Al149": 2.64, "O123–Al142": 2.71, "Al166–O208": 3.22}}, {"eV_higher": 0.24, "net_spin_moment_mu_B": 1, "new_bonds_angstrom": {"In37–O218": 2.48, "In39–O117": 2.24, "O73–Mo271": 2.1, "O86–Al185": 2.14, "O114–Mo271": 1.92, "O135–Mo271": 1.72, "Al187–O249": 2.15, "O194–Mo271": 1.92, "O208–Mo271": 1.92}, "broken_bonds_angstrom": {"Ga5–O135": 2.48, "In22–O65": 3.0, "In37–O100": 2.76, "In39–O72": 3.2}}]}}, {"charge": "+1", "formation_energy_eV": {"HSE06": 2.03, "HISS": 1.42, "r²SCAN": 3.04}, "in_HSE06": {"net_spin_moment_mu_B": 2, "atoms": [{"atom": "Mo271", "bonds_angstrom": {"O135": 1.837, "O194": 1.924, "O208": 1.937, "O114": 1.977, "O73": 2.184}, "iao_charge": 1.59}, {"atom": "In22", "bonds_angstrom": {"O231": 2.062, "O203": 2.077, "O131": 2.144, "O64": 2.162, "O77": 2.209}, "iao_charge": 1.25, "iao_charge_in_the_clean_stack": 1.23}, {"atom": "O65", "bonds_angstrom": {"Ga19": 1.814, "Zn46": 1.966, "In35": 2.275}, "bond_angles_degrees": [98.6, 121.7, 139.0], "iao_charge": -0.99, "iao_charge_in_the_clean_stack": -0.95}, {"atom": "In37", "bonds_angstrom": {"O203": 2.058, "O261": 2.112, "O242": 2.114, "O68": 2.205, "O218": 2.462}, "iao_charge": 1.2, "iao_charge_in_the_clean_stack": 1.18}, {"atom": "O100", "bonds_angstrom": {"Ga15": 1.811, "Zn57": 2.017, "Zn45": 2.044}, "bond_angles_degrees": [99.6, 102.3, 139.0], "iao_charge": -1.06, "iao_charge_in_the_clean_stack": -1.0}, {"atom": "In39", "bonds_angstrom": {"O102": 2.062, "O218": 2.098, "O70": 2.098, "O261": 2.199, "O117": 2.245}, "iao_charge": 1.24, "iao_charge_in_the_clean_stack": 1.25}, {"atom": "O72", "bonds_angstrom": {"Ga1": 1.846, "Ga2": 1.881, "In21": 2.381}, "bond_angles_degrees": [110.7, 115.1, 116.9], "iao_charge": -0.8, "iao_charge_in_the_clean_stack": -0.8}], "new_bonds_angstrom": {"In21–O72": 2.38, "In37–O218": 2.46, "In39–O117": 2.25, "O73–Mo271": 2.18, "O86–Al185": 2.21, "O114–Mo271": 1.98, "O135–Mo271": 1.84, "O194–Mo271": 1.92, "O208–Mo271": 1.94}, "broken_bonds_angstrom": {"In22–O65": 3.09, "In37–O100": 2.9, "In39–O72": 3.23}, "largest_move_of_a_host_atom_angstrom": {"within 5 Å": 0.5, "beyond": 0.69}, "hirshfeld_spins": {"Mo271": 1.54}, "hyperfine_couplings_MHz": [{"atom": "Mo271", "isotope": "Mo-95", "isotropic": 88.2, "principal_values": [66.6, 96.0, 102.1]}, {"atom": "O135", "isotope": "O-17", "isotropic": -6.3, "principal_values": [-19.6, -3.2, 3.9]}, {"atom": "O114", "isotope": "O-17", "isotropic": -2.7, "principal_values": [-8.3, -4.7, 5.0]}, {"atom": "O194", "isotope": "O-17", "isotropic": 1.6, "principal_values": [-3.2, 0.4, 7.5]}], "localised_orbitals": [{"eV": 1.04, "spin": "up", "filling": 1.0, "share_on_the_near_atoms": 0.96, "largest_shares": {"Mo271": 0.62}}, {"eV": 1.79, "spin": "up", "filling": 1.0, "share_on_the_near_atoms": 0.96, "largest_shares": {"Mo271": 0.58, "O135": 0.14}}, {"eV": 4.63, "spin": "down", "filling": 0.0, "share_on_the_near_atoms": 0.58, "largest_shares": {"Mo271": 0.35}}, {"eV": 4.83, "spin": "up", "filling": 0.0, "share_on_the_near_atoms": 0.58, "largest_shares": {"Mo271": 0.34, "O135": 0.06, "O194": 0.06}}, {"eV": 5.36, "spin": "down", "filling": 0.0, "share_on_the_near_atoms": 0.48, "largest_shares": {"Mo271": 0.3}}], "included_correction_for_periodic_images_eV": 0.13, "near_atoms_angstrom": {"Mo271": [0.0, 0.0, 0.0], "O135": [-0.69, -0.95, 1.41], "O194": [1.26, -1.12, -0.92], "O208": [-1.2, 1.24, -0.88], "O114": [1.16, 1.41, 0.76], "O73": [-1.23, -1.35, -1.2], "Al166": [-2.38, -0.04, -1.45], "Al160": [0.13, -2.44, -1.37], "Al177": [2.93, -0.67, -1.37], "Zn46": [0.34, 3.1, 1.18], "O267": [2.55, 0.93, -2.11], "Ga5": [-0.82, -2.93, 1.73], "In32": [-2.99, -0.64, 1.7], "In28": [2.94, 0.93, 1.68], "Al185": [-1.13, 2.98, -1.48], "Al158": [1.12, 1.51, -2.98], "O89": [0.15, -3.56, 0.01], "O65": [-0.91, 3.17, 2.69], "O77": [2.37, 2.33, 3.2], "In35": [-2.13, 1.74, 3.98], "O231": [-0.32, 1.29, 4.87], "In22": [1.13, 2.75, 4.98], "Ga19": [-0.69, 4.91, 3.15], "Ga15": [3.93, 3.13, 3.7], "O131": [0.66, 4.75, 4.38], "Zn45": [2.33, -5.35, 4.08], "O203": [2.42, 1.99, 6.41], "O100": [3.6, 4.34, 5.01], "In21": [2.27, 0.06, 7.26], "O64": [0.16, 3.73, 6.65], "In37": [3.45, 3.23, 7.69], "Zn57": [4.6, -5.38, 6.2], "O68": [5.5, 2.5, 7.33], "O72": [3.71, 0.75, 9.02], "O261": [1.89, 3.22, 9.11], "O242": [3.23, 5.34, 7.7], "Ga1": [5.43, 0.99, 8.41], "Ga2": [3.5, -0.19, 10.64], "O218": [4.39, 3.83, 9.88], "In39": [2.84, 3.09, 11.08], "O70": [1.43, 4.63, 11.27], "O102": [3.25, 1.22, 11.86], "O117": [3.58, 3.87, -12.58]}}, "change of HSE06's formation energy in a cell of twice the area, eV": -0.08, "higher_forms_without_the_electronic_search": {"r²SCAN": [{"eV_higher": 0.23, "net_spin_moment_mu_B": 0, "new_bonds_angstrom": {"In39–O117": 2.34, "O73–Mo271": 2.16, "O86–Al185": 2.22, "O114–Mo271": 1.97, "O135–Mo271": 1.74, "Al187–O249": 2.19, "O194–Mo271": 1.96, "O208–Mo271": 2.0}, "broken_bonds_angstrom": {"In32–O135": 2.91, "In39–O72": 3.09}}, {"eV_higher": 0.27, "net_spin_moment_mu_B": 0, "new_bonds_angstrom": {"O73–Mo271": 2.17, "O82–Al176": 2.21, "O86–Al185": 2.26, "O114–Mo271": 1.98, "O135–Mo271": 1.72, "Al187–O249": 2.14, "O194–Mo271": 1.97, "O208–Mo271": 2.01}, "broken_bonds_angstrom": {"Ga5–O135": 2.54, "In32–O135": 2.97, "O82–Al149": 2.54}}, {"eV_higher": 0.37, "net_spin_moment_mu_B": 2, "new_bonds_angstrom": {"In39–O117": 2.37, "O73–Mo271": 2.25, "O86–Al185": 2.09, "O114–Mo271": 2.04, "O123–Al166": 1.82, "O135–Mo271": 1.86, "Al187–O249": 2.03, "O194–Mo271": 1.96, "O208–Mo271": 1.83}, "broken_bonds_angstrom": {"In22–O65": 2.85, "In39–O72": 3.11, "Zn46–O92": 2.65, "O123–Al142": 2.74, "Al166–O208": 3.38}}, {"eV_higher": 0.65, "net_spin_moment_mu_B": 0, "new_bonds_angstrom": {"O73–Mo271": 2.24, "O82–Al176": 2.08, "O86–Al185": 2.09, "O114–Mo271": 2.0, "O123–Al166": 1.81, "O135–Mo271": 1.8, "Al187–O249": 2.05, "O194–Mo271": 1.98, "O208–Mo271": 1.79}, "broken_bonds_angstrom": {"O82–Al149": 2.63, "O123–Al142": 2.7, "Al166–O208": 3.29}}]}}], "to_add_to_HSE06's_formation_energies_eV": {"with Al from amorphous Al₂O₃ that is in equilibrium with the element O": -7.49}, "charges_tried_and_not_held": {"HSE06": {"0": "an electron lay in the stack's own empty states, wholly or in part"}, "r²SCAN": {"0": "an electron lay in the stack's own empty states, wholly or in part", "−1": "an electron lay in the stack's own empty states, wholly or in part", "−2": "an electron lay in the stack's own empty states, wholly or in part", "−3": "an electron lay in the stack's own empty states, wholly or in part"}}, "agreement_of_the_functionals": {"formation_energies_of_one_sign": "2 of 3"}, "run_times": ["r²SCAN relaxation in our DFT code, 21 runs (270 atoms): 71 to 1,347 s each on 16 vCPUs (AMD EPYC, AMD EPYC 9755, Intel Xeon, Intel Xeon 6975P-C).", "search of the defect's forms with the learned potential PET-MAD, 2 runs (270 atoms): 244 to 339 s each on 16 vCPUs (AMD EPYC).", "r²SCAN single point with a search for lower states in our DFT code (270 atoms): 135 s on 16 vCPUs (AMD EPYC).", "r²SCAN rough single points on the proposed forms in our DFT code, 4 runs (270 atoms): 84 to 304 s each on 16 vCPUs (AMD EPYC 9755, Intel Xeon, Intel Xeon 6975P-C).", "r²SCAN relaxation in our DFT code, 20 runs (270 atoms): 14 to 36 s each on one H100.", "relaxations with a learned potential, and not DFT, 7 runs (270 atoms): 7 to 18 s each on one shared H100.", "r²SCAN single point with a search for lower states in our DFT code, 4 runs (270 atoms): 15 to 46 s each on one H100.", "HSE06 relaxation in our DFT code (270 atoms): 19 s on one H200.", "HSE06 single point with a search for lower states in our DFT code (270 atoms): 35 s on one H200.", "HSE06 relaxation in our DFT code, 7 runs (270 to 540 atoms): 22 to 104 s each on one H100.", "HSE06 single point with a search for lower states in our DFT code, 5 runs (270 atoms): 38 to 85 s each on one H100.", "HISS single point with a search for lower states in our DFT code, 4 runs (270 atoms): 55 to 113 s each on one H100.", "TASK single point with a search for lower states in our DFT code, 3 runs (270 atoms): 16 to 25 s each on one H100.", "TASK single point with a search for lower states in our DFT code (270 atoms): 129 s on 16 vCPUs (AMD EPYC).", "HSE06 relaxation in our DFT code (540 atoms): 555 s on 60 vCPUs (Intel Xeon)."]}